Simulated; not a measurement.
{"formula": "Hg4TeSeS2", "space_group": "I-42m", "property": "core-level shift in X-ray photoemission", "of": {"line": "S 2p", "reference": "2H-TaS₂, in space group 194"}, "method": {"name": "r²SCAN without spin–orbit coupling, with a core electron taken out of one atom in a supercell of 64 atoms, and the valence electrons relaxed (ΔSCF). Our own script subtracts the reference crystal's result", "program": "VASP 6.6.1", "known_error": "In our tests on 43 lines of metals it missed the measured shifts by 0.3 eV on average, and Pd's and Pt's in intermetallics were about 0.6 too high."}, "notes": ["A positive shift is a higher binding energy than the reference's. The initial-state part is from the level's depth in the ground state, and the screening part is positive where the hole is screened less well than in the reference. Satellites, vibrations and surfaces are left out.", "The level's depth is from the crystal's own cell, and the screening part from two runs of the supercell with the same settings, with the hole and without. There the hole's atom is a species of its own, and the others may have softer PAW files.", "The reference was calculated at its measured structure."], "caution": "Some of these results are doubtful; see the notes after them.", "values": {"binding_energy_from_the_fermi_level_eV": 161.03, "binding_energy_shift_eV": 0.22, "initial_state_part_eV": 0.51, "screening_part_eV": -0.29, "counted_from": "the Fermi level", "reference_counted_from": "the Fermi level"}, "structure": {"cell": {"a": 6.117, "c": 12.222}, "sites": [["Hg", "8i", 0.2406, 0.2406, 0.3649], ["Te", "2a", 0, 0, 0], ["Se", "2b", 0, 0, 0.5], ["S", "4d", 0, 0.5, 0.25]], "relaxed_in": "r²SCAN+rVV10", "starting_structure": "a calculated one from the Alexandria database"}, "ground_state": {"method": "r²SCAN+rVV10", "program": "our DFT code", "energy_above_hull_meV_per_atom": 45, "magnetic_order": "none"}, "notes_on_the_results": {"notes": ["The crystal has too few states at the Fermi level to take the hole's electron, so the supercell is left charged, with no correction for that. The energies may be too low by 0.1 to 0.3 eV.", "The remaining notes are on the crystal's structure and ground state.", "The ground state's bands, in r²SCAN+rVV10, touch or overlap only slightly, and that functional can close a real gap."]}, "run_times": {"this_property": ["VASP, r²SCAN ground state with its core levels, 2 runs: 26 s (6 atoms, 900 k-points) and 1.7 min (8 atoms, 392 k-points) on 16 vCPUs (Intel Xeon).", "VASP, r²SCAN ΔSCF core-level binding energy from a ground state and a core-hole run, 3 runs: from 10 min (64 atoms, 16 k-points) to 13 min (54 atoms, 48 k-points) on 16 vCPUs, summing to 37 min.", "Together these used 10 vCPU-hours.", "Its runs, timed or not, include those on its reference."]}}